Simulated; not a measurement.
{"formula": "MgZrCoNi", "space_group": "F-43m", "property": "orbital make-up of the electronic states", "method": {"name": "r²SCAN, with Löwdin's projections of the states", "program": "our DFT code", "known_error": "In our tests on 61 crystals, our DFT code and VASP agreed within 0.05 eV on a centre and 1 point on a share nine times in ten, but another choice of orbitals often changes a share by 10 to 60% of itself, and typically moves a centre by 0.1 eV, or by 0.3 for an early metal's d and 0.7 for a metal's p."}, "notes": ["Our DFT code projects the states on free atoms' orbitals, made orthogonal by Löwdin's method, and our own script averages over energy, so counts and shares are approximate.", "A shell's centre is the mean energy of the middle 80% of its filled states, over all its element's atoms, and its marks are the means around their 10% and 90% points. Its count includes its share of the bonds, so a formally empty shell has one too.", "Energies are from the Fermi level, and states are counted down to −12 eV, or −17 for Zr 4d. A shell may have gaps between its marks, so its centre is a mean and needn't be a level. Weight in a distant band can pull a mark far out, and the centre too.", "Densities of states are of both spins, and are converged to about 5%, except beside narrow peaks and in dips. Those at the Fermi level are averaged over about 0.1 eV, so beside a steep edge they take in its tail.", "The rest of the states lies in shells that aren't named, such as most elements' outer s, or in no orbital, as between the atoms. Most metals' empty p shells aren't projected on, so their neighbours' counts and shares take in part of that weight.", "The remaining notes are on the crystal's structure and ground state.", "r²SCAN puts the magnetic metals Cr, Fe and Co too low in energy beside many of their compounds, so one that has been made can seem unstable, most of all where that element is among its competing phases.", "r²SCAN can give a metal moments that are too large, or that the real one lacks, and can choose the wrong order."], "structure": {"cell": {"a": 6.227}, "sites": [["Mg", "4a", 0, 0, 0], ["Zr", "4b", 0.5, 0.5, 0.5], ["Co", "4c", 0.25, 0.25, 0.25], ["Ni", "4d", 0.75, 0.75, 0.75]], "relaxed_in": "r²SCAN", "starting_structure": "a calculated one from the Alexandria database"}, "values": {"filled_shells": {"Zr 4d": {"electrons_per_atom": 3.5, "centre_eV": -2.29, "lower_mark_eV": -4.1, "upper_mark_eV": -0.6}, "Co 3d": {"electrons_per_atom": 7.9, "centre_eV": -2.07, "lower_mark_eV": -3.5, "upper_mark_eV": -1.0}, "Ni 3d": {"electrons_per_atom": 8.9, "centre_eV": -2.11, "lower_mark_eV": -3.1, "upper_mark_eV": -1.2}}, "states_at_the_fermi_level_per_eV_per_atom": 0.42, "mean_states_per_eV_per_atom_in_ranges_from_the_fermi_level": {"−1.5 to 0 eV": 1.01, "−0.3 to 0 eV": 0.41, "0 to 0.3 eV": 0.42, "0 to 1.5 eV": 0.56}, "shares_at_the_fermi_level_percent": {"Zr 4d": 34, "Ni 3d": 21, "Co 3d": 12, "the rest": 32}, "states_at_the_fermi_level_per_eV_per_atom_of_its_element": {"Zr 4d": 0.57, "Co 3d": 0.2, "Ni 3d": 0.35}}, "ground_state": {"method": "r²SCAN", "program": "our DFT code", "energy_above_hull_meV_per_atom": 36, "magnetic_order": "antiferromagnetic"}, "notes_on_the_results": {"notes": ["Within 1.5 eV of the Fermi level the density of states, per eV and atom and averaged over about 0.1 eV, is highest (2.28) at −1.40 eV. It stays above half of that from −2.83 to −0.93 eV, which reaches beyond those 1.5 eV. Within 1.5 eV of the Fermi level it is lowest (0.35) at the upper end of that range."]}, "run_times": {"this_property": ["Our DFT code, r²SCAN single point with density of states (8 atoms, 384 k-points, 2,475-point k-mesh for the density of states, spin-polarised): 24 s on 16 vCPUs (AMD EPYC)."]}}